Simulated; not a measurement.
{"formula": "Si", "space_group": "Fd-3m", "property": "point defect", "of": {"defect": "interstitial W"}, "method": {"name": "HSE06 supercell at one k-point, with the atoms relaxed from where r²SCAN left them after a search in PBEsol, and corrected for its size, with r²SCAN's changes of energy in a larger supercell of 128 atoms", "program": "VASP 6.6.1, with our DFT code for the band gap and the permittivities, our DFT code for the step to the valence-band top, our DFT code for the search for higher spins, and pydefect 0.10.1 for the correction", "known_error": "This sort of defect wasn't checked systematically, but donors' levels deeper than 0.1 eV were 0.3 eV from measured ones on average, and anion vacancies' 0.5 eV; those tests had no larger supercell and no relaxation in the hybrid. This method failed a later check on impurities of many sorts, though it would have passed without the cases in Ge. It missed 11 of 52 measured levels, and we allowed at most a fifth. With each missed one put at a band edge, it was off by 17% of the gap on average, and a guess of mid-gap by 24%. That leaves out 54 more, which it hadn't settled or hadn't been run for. Of the 33 in hosts other than Ge it missed 2, and was off by 9%, against that guess's 24%. Any check of this hybrid's levels against measurement, here or in the notes, used r²SCAN's step from the supercell's highest filled level to the valence-band top. None was repeated with the hybrid's own step, which is used here. That step is calculated in our DFT code, and is taken to be the same in VASP."}, "notes": ["Where W has a partly filled d or f shell, its levels are less sure, since its starting structures and spins are r²SCAN's, and a hybrid too can misplace such a shell."], "values": {"host_band_gap_eV": 1.15, "stable_charges": [1, 0], "transition_levels": [{"charges": "+1/0", "above_valence_band_eV": 0.42, "below_conduction_band_eV": 0.73}], "capture_of_a_carrier": {"charge_before": 1, "captures": "electron", "zero_phonon_line_eV": 0.73, "relaxation_energy_eV": 0.1, "mean_phonon_energy_meV": null, "huang_rhys_factor": null, "classical_barrier_to_nonradiative_capture_eV": null, "emission_peak_if_radiative_eV": 0.63, "emission_width_at_300_K_eV": 0.18}}, "measured": ["Measured on Si (Fd-3m): defect level above the valence band 0.4 eV (for W, donor, interstitial W, DLTS)."], "structure": {"origin_choice": 2, "cell": {"a": 5.444}, "sites": [["Si", "8a", 0.125, 0.125, 0.125]], "relaxed_in": "r²SCAN", "starting_structure": "a measured one from the Crystallography Open Database"}, "ground_state": {"method": "r²SCAN", "program": "our DFT code", "energy_above_hull_meV_per_atom": 0, "magnetic_order": "none"}, "notes_on_the_results": {"notes": ["Charges from +4 to −2 were calculated, in a supercell of 54 atoms whose images lie 11.5 Å apart. There, at one mean-value k-point, away from Γ, VASP relaxed 19 defect structures with PBEsol, and then, with r²SCAN, the best at each charge that the defect held. A relaxation stops, often at its first step in the second functional, once it is predicted to gain under 4 meV more in the first or 8 meV in the second, and that gain is counted. One that runs out of steps may have up to 50 meV left. The size correction (after Kumagai and Oba) uses a static permittivity of 11.7.", "VASP then relaxed the perfect cell and seven of the defect's structures in HSE06, on the same lattice. The perfect cell's atoms hardly moved. The valence-band top is the perfect cell's highest level, moved by HSE06's own step from its k-point to the true top, and the gap of 1.1 eV is HSE06's by our DFT code. The step from the perfect cell's highest filled level to the valence-band top is 0.23 eV, by two HSE06 runs in our DFT code on r²SCAN's structures: the perfect supercell at its one k-point, and the crystal's own cell on a k-mesh. Having only one k-point shifts that level, usually downwards through the exact exchange, and counting the step from it cancels that error.", "With r²SCAN, VASP also relaxed the states that are stable or nearly so in a larger supercell, of 128 atoms whose images lie 15.4 Å apart, and corrected them likewise. That changed their energies by −0.05 eV at +2, +0.02 eV at +1, −0.01 eV at 0 and −0.04 eV at −1. HSE06 wasn't run in that cell, and its energies at those charges are given the same changes.", "As the Fermi level rises through the gap, the defect's charge goes from +1 to 0. (+1/0) lies 0.42 eV above the valence-band top and 0.73 eV below the conduction-band bottom. No negative state was found to be stable in the gap (though the crossing (0/−1) lies only 0.18 eV inside the conduction band).", "At a charge of +1, with one unpaired electron and 63% of the atoms' spin on one W, it has 10 Si at 2.40 to 2.79 Å. At a charge of 0, it has 10 Si at 2.41 to 2.77 Å.", "Where a closed shell's last filled and first empty orbitals lay close in energy and were at least partly localised, our DFT code relaxed it in r²SCAN both without spin and as a triplet, in the first supercell. For the charge of 0, where they lay 0.76 eV apart, the triplet lies 0.54 eV higher than the closed shell once the spread carriers have moved with the band edges (0.45 eV higher before). Our DFT code then ran HSE06 on both spins, each held at its own structure in r²SCAN. In HSE06 the triplet at 0 is 0.50 eV higher than the closed shell. At the closed shell's structure instead, the triplet lies 0.61 eV higher than the closed shell. The spins' order may differ in the larger supercell, where they weren't compared. No state with opposed spins and no net moment was sought.", "The defect's own relaxation in HSE06 gained 0.02 eV at +4, 0.01 eV at +3, 0.00 eV at +2, 0.00 eV at +1, 0.00 eV at 0, 0.00 eV at −1 and 0.00 eV at −2.", "At a charge of +1 the defect can capture an electron from the conduction-band bottom, which frees 0.73 eV. The atoms then move, and give 0.10 eV to phonons, so the emission peaks at 0.63 eV. By the forces that set off that motion, the phonons' mean energy is 36 meV, and so the Huang–Rhys factor is 2.8. That makes the band 0.14 eV wide at half its height in the cold, and 0.18 eV at 300 K. The two states' parabolas cross 0.99 eV up, which is the classical barrier to capture without light. Any error in HSE06's gap passes into these energies. The atoms' path between the two charges isn't known, so the phonons' energy, the Huang–Rhys factor and the barrier can't be trusted. In our one test, HSE06 put the emission of C in GaN 0.6 eV too low.", "Each charge's spin was chosen in PBEsol, unless a triplet was run as above, and at a k-point that splits degenerate levels, so a higher one may be the true one. Only the nearest neighbours are listed, so longer bonds may be left out.", "The remaining notes are on the crystal's structure and ground state.", "At its size, the gap in r²SCAN is typically 20 to 40% too narrow, by our tests, and can be under half the real one."]}, "run_times": {"this_property": ["Our DFT code, r²SCAN single point (2 atoms, 6×6×6 k-mesh): 5 s on 4 vCPUs (Intel Xeon).", "Our DFT code, HSE06 single point with band energies (2 atoms, 7×7×7 k-mesh, bands at 3 k-points): 4 s on 16 vCPUs (Intel Xeon).", "Our DFT code, r²SCAN single point with band energies (2 atoms, 432 k-points, bands at 4 k-points): 5 s on 4 vCPUs (Intel Xeon).", "Our DFT code, r²SCAN DFPT Γ-point phonons, permittivity and Born charges with their ground state (2 atoms, 7×7×7 k-mesh, 12×12×12 k-mesh for the density and further k-points of its own for the field's response): 14 s on 4 vCPUs (Intel Xeon).", "pydefect, finite-size charge corrections, 35 runs: 2 to 4 s each on 4 vCPUs, summing to 77 s.", "Our DFT code, r²SCAN relaxation of a supercell's atoms, to compare its spins, 6 runs (55 atoms, 1 k-point): from 31 s (3 steps) to 2.9 min (spin-polarised, 5 steps) on 4 vCPUs (Intel Xeon), summing to 8.9 min.", "Our DFT code, HSE06 single point of the perfect supercell for the step to the valence-band top (54 atoms, 1 k-point): 16 s on 16 vCPUs (Intel Xeon).", "Our DFT code, HSE06 single point with band edges for the step to the valence-band top (2 atoms, 576 k-points): 12 s on 16 vCPUs (Intel Xeon).", "Our DFT code, HSE06 single point of a supercell, to compare its spins, 3 runs (55 atoms, 1 k-point): from 26 s to 46 s (spin-polarised) on 4 vCPUs (Intel Xeon), summing to 1.9 min.", "Its runs, timed or not, include those on the perfect crystal, and the semilocal search for the defect's structures."]}}